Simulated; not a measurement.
{"formula": "MnFe6Ge6", "space_group": "P6/mmm", "property": "Bader charges", "method": {"name": "r²SCAN, with Bader's analysis of the density", "program": "our DFT code", "known_error": "In our tests on over 100 crystals, our DFT code's and VASP's mean charges of an element differed by 0.01 e in the median, and by about 0.3 e at most, in perchlorates, where our DFT code's match a calculation with all the electrons."}, "notes": ["Sites are numbered by element in the order of the structure's list, and are given only where an element's atoms differ by 0.05 e or more.", "A Bader charge is not an oxidation state: in a salt it's usually smaller, and in an alloy it also counts how the atoms share the space.", "Our own script averages the atoms' charges, and gives any maximum of the density on a bond between two like atoms of a non-metal or metalloid to those atoms.", "Electrons between the atoms, as in an electride, count as an atom's unless the density has a maximum there.", "The remaining notes are on the crystal's structure and ground state.", "r²SCAN puts the magnetic metals Cr, Fe and Co too low in energy beside many of their compounds, so one that has been made can seem unstable, most of all where that element is among its competing phases.", "r²SCAN can give a metal moments that are too large, or that the real one lacks, and can choose the wrong order."], "structure": {"cell": {"a": 5.012, "c": 8.121}, "sites": [["Mn", "1a", 0, 0, 0], ["Fe", "6i", 0.5, 0, 0.2484], ["Ge", "2c", "1/3", "2/3", 0], ["Ge", "2d", "1/3", "2/3", 0.5], ["Ge", "2e", 0, 0, 0.3383]], "relaxed_in": "r²SCAN", "starting_structure": "a calculated one, made by putting other elements into a structure from the Materials Project or the Crystallography Open Database and relaxing it with the learned potential PET-OMat"}, "values": {"mean_charges_e": {"Mn": 0.84, "Fe": 0.14, "Ge": -0.28}, "charges_of_unlike_sites_e": {"Ge1": -0.46, "Ge2": -0.11, "Ge3": -0.28}, "mean_basin_volumes_Å3": {"Mn": 12.4, "Fe": 11.3, "Ge": 16.1}}, "ground_state": {"method": "r²SCAN", "program": "our DFT code", "energy_above_hull_meV_per_atom": 37, "magnetic_order": "ferromagnetic"}, "run_times": {"this_property": ["Our DFT code, r²SCAN single point with Bader charges (13 atoms, 600 k-points, spin-polarised): 36 s on 16 vCPUs (AMD EPYC)."]}}